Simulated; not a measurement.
{"formula": "PbPdF4", "space_group": "I4/mcm", "property": "lattice thermal conductivity", "of": {"temperature_K": 300}, "method": {"name": "the phonons' Boltzmann equation with three-phonon, four-phonon and isotope scattering, and wave-like tunnelling between branches, on forces from r²SCAN", "program": "The DFT code, phono3py 4.13 and FourPhonon 1.3, with our own scripts for the force constants", "known_error": "In our test of r²SCAN near 300 K on 7 crystals with such strongly damped phonons, it was typically a factor of 1.4 from the measured value, and mostly too low."}, "notes": ["The crystal is taken as perfectly ordered, and any mixing of its elements on one kind of site, as in a solid solution, would usually lower the conductivity, and greatly if their masses differ widely.", "The conductivity is a mean over directions, for the perfect lattice as it is at 0 K, whether or not that survives to this temperature.", "The force constants were fitted to the forces in 76 randomly displaced supercells, with Born charges found by perturbation theory with r²SCAN.", "The strongest bonds set the cubic forces' share, which says little of a loosely held atom.", "The carriers' medians are weighted by the heat that each mode carries, and that of the free path needn't be the product of the other two. These medians follow whichever modes still carry the heat, so more scattering can raise them.", "Branches are counted from the lowest at each wavevector.", "The phonons' mesh has 810 wavevectors, and a listed mode's share of the heat is that of all its equivalent wavevectors together. The modes nearest Γ also stand for the longer waves that the mesh misses, so their shares, and those of the lowest frequencies, depend on the mesh.", "Tunnelling between branches is in the conductivity, and is left out of the shares of the heat and of the medians.", "Wavevectors q are in the reciprocal axes of the conventional cell.", "The vibrations are calculated without spin–orbit coupling, which can shift them with such heavy atoms.", "The remaining notes are on the crystal's structure and ground state.", "Without spin–orbit coupling, the gap in r²SCAN of a compound of Pb, Bi or Po can be far wider than the real one, as it is in PbTe and Bi₂Te₃.", "With spin–orbit coupling a gap in r²SCAN is usually too narrow, so it needn't be nearer the real one than the gap without."], "caution": "Some of these results are doubtful; see the notes after them.", "values": {"conductivity_W_per_m_K": 1.9, "conductivity_by_axis_W_per_m_K": {"a": 1.7, "b": 1.7, "c": 2.3}, "isotopically_pure_conductivity_W_per_m_K": 1.9, "conductivity_in_100_nm_grains_W_per_m_K": 1.6, "conductivity_by_axis_within_one_100_nm_grain_W_per_m_K": {"a": 1.4, "b": 1.4, "c": 2.0}, "frequency_below_which_heat_is_carried_in_100_nm_grains_cm-1": {"50%": 46, "90%": 221}, "percent_of_heat_by_the_lowest_three_branches_in_100_nm_grains": 60, "lattice_thermal_diffusivity_mm2_per_s": 0.81, "isochoric_heat_capacity_MJ_per_m3_K": 2.36, "heat_carriers": {"median_free_path_nm": 12, "median_speed_km_per_s": 1.6, "median_lifetime_ps": 6.5, "percent_of_heat_capacity_that_carries_half_the_heat": 1.6}, "frequency_below_which_heat_is_carried_cm-1": {"50%": 40, "90%": 204}, "percent_of_heat_by_frequency_cm-1": {"0 to 50": 61, "50 to 100": 21, "100 to 150": 4, "150 to 200": 4, "200 to 250": 4, "250 to 300": 2, "over 300": 5}, "percent_of_heat_by_branch": {"1": 25, "2": 25, "3": 15, "4": 10, "5": 3, "6": 1, "7 to 36": 20}, "modes_that_carry_the_most_heat": [{"branch": 1, "at": "q = (1/9, 0, 0)", "equivalent_wavevectors": 4, "frequency_cm-1": 10, "speed_km_per_s": 1.6, "lifetime_ps": 88, "percent_of_heat": 3.0}, {"branch": 1, "at": "q = (1/9, 0, 1/5)", "equivalent_wavevectors": 8, "frequency_cm-1": 14, "speed_km_per_s": 1.5, "lifetime_ps": 57, "percent_of_heat": 3.0}, {"branch": 3, "at": "q = (1/9, 0, 1/5)", "equivalent_wavevectors": 8, "frequency_cm-1": 33, "speed_km_per_s": 3.6, "lifetime_ps": 9.6, "percent_of_heat": 2.7}, {"branch": 3, "at": "q = (1/9, 0, 0)", "equivalent_wavevectors": 4, "frequency_cm-1": 22, "speed_km_per_s": 3.5, "lifetime_ps": 18, "percent_of_heat": 2.7}, {"branch": 3, "at": "q = (0, 0, 1/5)", "equivalent_wavevectors": 2, "frequency_cm-1": 25, "speed_km_per_s": 3.9, "lifetime_ps": 20, "percent_of_heat": 1.9}, {"branch": 2, "at": "q = (1/9, 0, 0)", "equivalent_wavevectors": 4, "frequency_cm-1": 12, "speed_km_per_s": 2.0, "lifetime_ps": 35, "percent_of_heat": 1.7}, {"branch": 3, "at": "q = (1/9, 1/9, 1/5)", "equivalent_wavevectors": 8, "frequency_cm-1": 41, "speed_km_per_s": 3.5, "lifetime_ps": 6.5, "percent_of_heat": 1.6}, {"branch": 2, "at": "q = (1/9, 0, 1/5)", "equivalent_wavevectors": 8, "frequency_cm-1": 16, "speed_km_per_s": 1.9, "lifetime_ps": 20, "percent_of_heat": 1.6}], "heat_capacity_weighted_anharmonic_linewidth_percent_of_frequency": 5.8, "cubic_forces_at_classical_thermal_displacements_percent_of_harmonic": 21, "four_phonon_percent_of_heat_carrying_phonons_scattering": 14, "tunnelling_percent_of_conductivity": 17}, "structure": {"cell": {"a": 5.897, "c": 10.783}, "sites": [["Pb", "4a", 0, 0, 0.25], ["Pd", "4d", 0, 0.5, 0], ["F", "16l", 0.1686, 0.6686, 0.1301]], "relaxed_in": "r²SCAN", "starting_structure": "a calculated one from the Materials Project"}, "ground_state": {"method": "r²SCAN", "program": "dft", "energy_above_hull_meV_per_atom": 0, "magnetic_order": "none"}, "notes_on_the_results": {"notes": ["The conductivity would be 15% higher without four-phonon scattering, and unchanged in the relaxation-time approximation.", "Our own correction for the longest sound waves, which phono3py's mesh samples poorly, gives 9% of the conductivity.", "The grains' walls are taken to scatter every phonon. The conductivity in grains includes 0.33 W/(m K) of tunnelling, which was calculated again with the walls' scattering added to the modes' widths. The values by axis within one grain include tunnelling.", "Tunnelling isn't calculated again for the mean values without four-phonon scattering and with one isotope of each element, but is held at 0.33 W/(m K).", "By the fitted force constants, the lowest optical mode at Γ is 49 cm⁻¹, moving the atoms mostly along c, with 84% of its kinetic energy on Pb and 16% on F; and the lowest mode of the waves that double the cell, at q = (1/2, 1/2, 0), is 38 cm⁻¹, moving the atoms mostly perpendicular to c, with 89% of its kinetic energy on Pb and 11% on F. Under 40 cm⁻¹ the fit can be off by tens of cm⁻¹, and can hide a weak instability. A mode can be low because its atoms are heavy, so these shares needn't show which atom is held most loosely.", "At 300 K its phonons are strongly damped. Heat then also shifts their frequencies, which is left out, and can change the value by a third or more.", "A separate calculation of its harmonic spectrum, by frozen waves, found no imaginary mode at its own wavevectors."]}, "run_times": {"this_property": ["Drawing of randomly displaced supercells: 1 s on 4 vCPUs (AMD EPYC).", "r²SCAN single point, 68 runs: from 7 s (48 atoms, 9 k-points) to 24 s (60 atoms, 16 k-points) on 16 vCPUs (AMD EPYC), summing to 16 min.", "r²SCAN single point, 12 runs (36 atoms): from 15 s (9 k-points) to 27 s (12 k-points) on 4 vCPUs (AMD EPYC), summing to 4.2 min.", "r²SCAN DFPT permittivity and Born charges with their ground state (12 atoms, 75 k-points, further k-points of its own for the field's response): 22 s on 16 vCPUs (Intel Xeon).", "phono3py and FourPhonon, phonon Boltzmann transport with three-phonon scattering and randomly sampled four-phonon processes, after a fit of force constants to given forces (12 atoms, 810 three-phonon q-points): 4.3 min on 16 vCPUs (AMD EPYC).", "Together these used 5.8 vCPU-hours."]}}